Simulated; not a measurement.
{"formula": "FeGaF6", "space_group": "R-3", "property": "lattice thermal conductivity", "of": {"temperature_K": 300}, "method": {"name": "the phonons' Boltzmann equation with three-phonon, four-phonon and isotope scattering but none by spins, and wave-like tunnelling between branches, on forces from r²SCAN+U", "program": "The DFT code, phono3py 4.13 and FourPhonon 1.3, with our own scripts for the force constants", "known_error": "In our test of r²SCAN near 300 K on 44 crystals that are bonded in three dimensions, it lay typically 13% above single crystals' measured values and 50% above polycrystals', and one in ten was off by a factor of 2. None of those was a metal or a magnet, or held hydrogen."}, "notes": ["The crystal is taken as perfectly ordered, and any mixing of its elements on one kind of site, as in a solid solution, would usually lower the conductivity, and greatly if their masses differ widely.", "The conductivity is a mean over directions, for the perfect lattice as it is at 0 K, whether or not that survives to this temperature.", "The force constants were fitted to the forces in 84 randomly displaced supercells, with Born charges found by perturbation theory with PBEsol+U, on the crystal as relaxed in that, with a U of 3.5 eV on Fe.", "The strongest bonds set the cubic forces' share, which says little of a loosely held atom.", "The carriers' medians are weighted by the heat that each mode carries, and that of the free path needn't be the product of the other two. These medians follow whichever modes still carry the heat, so more scattering can raise them.", "Branches are counted from the lowest at each wavevector.", "The phonons' mesh has 1,089 wavevectors, and a listed mode's share of the heat is that of all its equivalent wavevectors together. The modes nearest Γ also stand for the longer waves that the mesh misses, so their shares, and those of the lowest frequencies, depend on the mesh.", "Tunnelling between branches is in the conductivity, and is left out of the shares of the heat and of the medians.", "The heat capacity and the diffusivity too are the vibrations' alone.", "Wavevectors q are in the reciprocal axes of the conventional cell.", "The remaining notes are on the crystal's structure and ground state.", "In our tests on five chlorides and bromides, the gap in r²SCAN with a U was up to 1.5 eV too narrow. We have tested no fluoride, whose gap may be several eV too narrow.", "r²SCAN+U can choose the wrong magnetic order, or give one to a crystal that really has none."], "structure": {"cell": {"a": 5.016, "c": 13.287}, "sites": [["Fe", "3a", 0, 0, 0], ["Ga", "3b", 0, 0, 0.5], ["F", "18f", 0.005, 0.3865, 0.2489]], "relaxed_in": "r²SCAN+U (U = 2.5 eV on Fe)", "starting_structure": "a calculated one from the Alexandria database"}, "values": {"conductivity_W_per_m_K": 8.6, "conductivity_by_axis_W_per_m_K": {"a": 7.4, "b": 7.4, "c": 11}, "isotopically_pure_conductivity_W_per_m_K": 8.6, "conductivity_in_100_nm_grains_W_per_m_K": 6.6, "conductivity_by_axis_within_one_100_nm_grain_W_per_m_K": {"a": 5.9, "b": 5.9, "c": 8.0}, "frequency_below_which_heat_is_carried_in_100_nm_grains_cm-1": {"50%": 91, "90%": 280}, "percent_of_heat_by_the_lowest_three_branches_in_100_nm_grains": 76, "lattice_thermal_diffusivity_mm2_per_s": 3.1, "isochoric_heat_capacity_MJ_per_m3_K": 2.82, "heat_carriers": {"median_free_path_nm": 19, "median_speed_km_per_s": 3.2, "median_lifetime_ps": 5.7, "percent_of_heat_capacity_that_carries_half_the_heat": 2.6}, "frequency_below_which_heat_is_carried_cm-1": {"50%": 79, "90%": 232}, "percent_of_heat_by_frequency_cm-1": {"0 to 50": 28, "50 to 100": 39, "100 to 150": 16, "150 to 200": 5, "200 to 250": 3, "250 to 300": 3, "300 to 350": 2, "over 350": 4}, "percent_of_heat_by_branch": {"1": 34, "2": 30, "3": 17, "4": 1, "5": 2, "6": 2, "7 to 24": 15}, "modes_that_carry_the_most_heat": [{"branch": 2, "at": "q = (1/11, 0, 0)", "equivalent_wavevectors": 6, "frequency_cm-1": 24, "speed_km_per_s": 4.1, "lifetime_ps": 50, "percent_of_heat": 3.9}, {"branch": 1, "at": "q = (1/11, 0, 0)", "equivalent_wavevectors": 6, "frequency_cm-1": 22, "speed_km_per_s": 4.1, "lifetime_ps": 44, "percent_of_heat": 3.5}, {"branch": 2, "at": "q = (0, 1/11, 1/3)", "equivalent_wavevectors": 6, "frequency_cm-1": 33, "speed_km_per_s": 3.9, "lifetime_ps": 42, "percent_of_heat": 3.1}, {"branch": 3, "at": "q = (1/11, 0, 0)", "equivalent_wavevectors": 6, "frequency_cm-1": 34, "speed_km_per_s": 5.7, "lifetime_ps": 18, "percent_of_heat": 2.6}, {"branch": 3, "at": "q = (0, 0, 1/3)", "equivalent_wavevectors": 2, "frequency_cm-1": 46, "speed_km_per_s": 5.3, "lifetime_ps": 27, "percent_of_heat": 1.7}, {"branch": 1, "at": "q = (1/11, 0, 1/3)", "equivalent_wavevectors": 6, "frequency_cm-1": 27, "speed_km_per_s": 2.5, "lifetime_ps": 46, "percent_of_heat": 1.4}, {"branch": 1, "at": "q = (0, 1/11, 1/3)", "equivalent_wavevectors": 6, "frequency_cm-1": 29, "speed_km_per_s": 2.9, "lifetime_ps": 31, "percent_of_heat": 1.2}, {"branch": 3, "at": "q = (1/11, 0, 1/3)", "equivalent_wavevectors": 6, "frequency_cm-1": 56, "speed_km_per_s": 4.9, "lifetime_ps": 9.2, "percent_of_heat": 1.1}], "heat_capacity_weighted_anharmonic_linewidth_percent_of_frequency": 2.2, "cubic_forces_at_classical_thermal_displacements_percent_of_harmonic": 19, "four_phonon_percent_of_heat_carrying_phonons_scattering": 9, "tunnelling_percent_of_conductivity": 5}, "ground_state": {"method": "r²SCAN+U", "program": "dft", "energy_above_hull_meV_per_atom": 7, "magnetic_order": "antiferromagnetic"}, "notes_on_the_results": {"notes": ["The forces are those of the antiferromagnetic state that was calculated, at 0 K. Its spins then have less symmetry than the crystal, so the fit averages the force constants over their domains, and misses the harmonic forces by 0.3%. Heat that the spins carry is left out, and so is their scattering of phonons. That scattering would lower the lattice's part, above all where the spins are disordered. In our test at 300 K, MnF₂, MnO and MnTe, and NiO and Fe₂O₃ with a U, came out at 0.7 to 1.4 times their measured conductivities, but Cr₂O₃ at 3.4 times.", "The conductivity would be 10% higher without four-phonon scattering, and 2% lower in the relaxation-time approximation.", "Our own correction for the longest sound waves, which phono3py's mesh samples poorly, gives 9% of the conductivity.", "The grains' walls are taken to scatter every phonon. The conductivity in grains includes 0.41 W/(m K) of tunnelling, which was calculated again with the walls' scattering added to the modes' widths. The values by axis within one grain include tunnelling.", "Tunnelling isn't calculated again for the mean values without four-phonon scattering and with one isotope of each element, but is held at 0.41 W/(m K).", "By the fitted force constants, the lowest optical mode at Γ is 131 cm⁻¹, with 100% of its kinetic energy on F; and the lowest mode of the waves that double the cell, at q = (0, 1/2, 1), is 76 cm⁻¹, with 37% of its kinetic energy on F, 36% on Ga and 27% on Fe. A mode can be low because its atoms are heavy, so these shares needn't show which atom is held most loosely.", "A separate calculation of its harmonic spectrum, by frozen waves, found no imaginary mode at its own wavevectors."]}, "run_times": {"this_property": ["Drawing of randomly displaced supercells: 2 s on 4 vCPUs (AMD EPYC).", "r²SCAN+U single point, 88 runs (spin-polarised): from 9 s (48 atoms, 2×2×2 k-mesh) to 32 s (80 atoms, 2×2×2 k-mesh) on 16 vCPUs (AMD EPYC), summing to 25 min.", "PBEsol+U single point (16 atoms, 60 k-points, spin-polarised): 18 s on 4 vCPUs (AMD EPYC).", "PBEsol+U single point (16 atoms, 192 k-points, spin-polarised): 13 s on 16 vCPUs (AMD EPYC).", "PBEsol+U relaxation (16 atoms, 60 k-points, spin-polarised, 6 steps): 9 s on 16 vCPUs (AMD EPYC).", "PBEsol+U single point with band energies, 2 runs (16 atoms, 192 k-points, spin-polarised): 12 s (bands at 14 k-points) and 19 s (bands at 134 k-points) on 16 vCPUs (AMD EPYC).", "PBEsol+U DFPT permittivity and Born charges with their ground state (16 atoms, 54 k-points, further k-points of its own for the field's response, spin-polarised): 22 s on 16 vCPUs (AMD EPYC).", "phono3py and FourPhonon, phonon Boltzmann transport with three-phonon scattering and randomly sampled four-phonon processes, after a fit of force constants to given forces (8 atoms, 1,089 three-phonon q-points): 2.5 min on 16 vCPUs (Intel Xeon).", "Together these used 7.7 vCPU-hours."]}}